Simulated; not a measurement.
{"formula": "Sc3Cu4Sn4", "space_group": "Immm", "property": "optical response and colour of a metal", "method": {"name": "r²SCAN", "program": "dft", "known_error": "In our tests on 21 metals, its reflectance near 633 nm missed the measured one by 4 percentage points in the median, but by 19 to 28 in copper, TiN and AuAl₂, and in an earlier test by 38 in VN."}, "notes": ["The spectrum is that of independent particles, without local fields or spin–orbit coupling. The free electrons' damping isn't calculated, but taken as 0.1 eV. The transitions between bands are smeared by 0.1 eV, and their lifetimes, which would smooth peaks and dips, are left out.", "A reflectance is a flat surface's at normal incidence, and the colour is that of its mirror reflection in daylight. They and ε are means over polarisations. The film is free-standing and has that mean ε, and the sunlight is AM1.5G. The sphere is far smaller than the wavelength, and a value for a range is a mean over photon energy.", "r²SCAN puts the filled d bands of Cu too high, so any transitions from them begin too low, in a true metal by some tenths of an eV.", "The lowest plasmon is taken as the first energy at which ε₁ rises through zero with an ε₂ under 2, or under 5 if that zero is sharp. The strongest peak of energy loss can lie far higher. Over 8 eV ε₁ often grazes zero, so the plasmon can be many eV wide, and another zero could have counted. Its energy hasn't been tested against measurement.", "The remaining notes are on the crystal's structure and ground state.", "r²SCAN puts grey tin, the reference for Sn, about 0.1 eV per atom too far below white tin, the metal (against the real difference in Mehl et al., arXiv:2010.07168). So a metal's formation energy can be about 0.1 eV too high for each Sn atom, as our fit to measured intermetallics also finds, with a wide scatter. That changes its energy above the hull only where elemental Sn is a competing phase."], "structure": {"cell": {"a": 4.287, "b": 6.855, "c": 14.107}, "sites": [["Sc", "2a", 0, 0, 0], ["Sc", "4j", 0.5, 0, 0.3711], ["Cu", "8l", 0, 0.3079, 0.3257], ["Sn", "4h", 0, 0.205, 0.5], ["Sn", "4i", 0, 0, 0.2158]], "relaxed_in": "r²SCAN", "starting_structure": "a calculated one from the Open Quantum Materials Database"}, "values": {"unscreened_plasma_energy_of_free_electrons_eV": 3.03, "least_unscreened_plasma_energy_over_polarisations_eV": 2.32, "polarisation_of_plasmon_and_onset": "along a", "lowest_plasmon_eV": 14.24, "interband_onset_eV": null, "reflectance_percent": {"450 nm": 52, "550 nm": 53, "633 nm": 53, "650 nm": 53}, "permittivity_at_633_nm": {"ε1": 6.6, "ε2": 24}, "interband_ε2": {"0.5 eV": 40, "0.75 eV": 23, "1 eV": 19, "1.25 eV": 21, "1.5 eV": 23, "2 eV": 23, "3 eV": 15, "5 eV": 9.6}, "colour_CIELAB": {"L*": 78, "a*": 0, "b*": 0, "C*": 0}, "sunlight_absorbed_by_an_opaque_piece_percent": 48, "daylight_through_a_10_nm_film_percent": 20, "width_of_hyperbolic_range_eV": 0.0, "absorption_of_a_small_sphere_in_water_um2_per_um3": {"400 to 700 nm": 13, "700 to 1350 nm": 4.5}, "mean_interband_ε2_from_800_to_2500_nm": 24}, "ground_state": {"method": "r²SCAN", "program": "dft", "energy_above_hull_meV_per_atom": 68, "magnetic_order": "none"}, "notes_on_the_results": {"notes": ["The free electrons' plasma energy is 3.03 eV (3.6 along a, 3.0 along b and 2.3 along c). The plasmon is given for light polarised along a, where the crystal conducts best. That polarisation's ε₁ first rises through zero at 0.93 eV, but with an ε₂ of 19 that is too damped to count as a plasmon. The lowest zero that is sharp, or has little loss, is the plasmon at 14.24 eV.", "Up to 8 eV, the mean ε₂ of the transitions between bands has a local peak of 24 at 1.9 eV. For light polarised along a, the ε₂ of the transitions between bands is already over 1 at 0.3 eV, the lowest energy that is looked at, so no onset is given. A clear window, in which it stays under 1 just above the plasmon, is looked for only where the plasmon lies under 5 eV.", "At 633 nm, depending on the polarisation, it reflects 52% along a, 51% along b and 55% along c, a contrast of 5 points by the unrounded values.", "The absorption of a small sphere of it in water has no strong, clear peak between 0.5 and 5 eV, but rises to 56 μm² per μm³ by 5 eV. The sphere's plasmon needs ε₁ near −3.5 and a small ε₂.", "From 3.39 eV to 4.18 eV, ε₁ is negative for one polarisation and positive for another, and that is the widest of several such stretches. But to count as hyperbolic it has to be larger in size than ε₂ in both, and no such range is 0.05 eV wide. Within that stretch it comes nearest at 3.83 eV, where ε is −2.5 + 14i along a, 2.1 + 12i along b and −0.93 + 15i along c."]}, "run_times": {"this_property": ["r²SCAN single point with independent-particle optics (11 atoms, 320 k-points, 160-point k-mesh for the optics, 159 bands, k·p interpolation between the k-points): 1.8 min on 4 vCPUs (AMD EPYC)."]}}